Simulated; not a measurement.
{"material": "TaRh2", "space_group": "Pnma (62)", "method": "Plane-wave PAW DFT in our DFT code, on a perfect, fully ordered crystal, which may really be disordered, or stable only at another pressure or temperature. The main method, r²SCAN, relaxed it at 0 K within its space group, and searched its primitive cell for a lower electronic or magnetic state. Its Fermi surface is in r²SCAN, PBEsol, LAK (the meta-GGA of Lebeda, Aschebrock and Kümmel), HSE06 and r²SCAN with spin–orbit coupling, all from that structure and any moments, with no further search. Spin–orbit coupling is left out unless it's named. The interpolated bands were cut into sheets at a row of energies, for a thermal mean at 295 K, and Chambers's formula was summed over the electrons' semiclassical orbits on them, without magnetic breakdown. Except in any section on phonons, the scattering isn't calculated. Every state is assumed to have either the same mean free path λ or the same relaxation time, whose size then cancels from the weak-field Hall coefficient.", "definitions": "The Hall tensor R is that of E = (R B) × J, and is negative for electrons. Its mean is a third of its trace. The Hall density is 1/|eR|, from that mean, and counts the carriers only for a single round pocket. ρλ is the resistivity times an equal path, and its mean is that of the mean conductivity. The Hall mobility is the size of the mean R over the mean resistivity, so in an anisotropic metal it mixes directions. It's left out where the anisotropy is extreme, or puts it above the mobility for every choice of axes. The ballistic conductance is per area of the named plane. x lies along a, y in the plane of a and b, and z at right angles to both.", "tests": "Our tests, as shares of a Hall tensor's largest component (or of 0.5e-10 m³/C, if that is more), for assumed scattering: in the main method, finer meshes and sheets moved about 4,000 metals' tensors at 0 K by a median 0.3%, about one in 100 by over 10%, and the worst by 56%. Our own sum over the triangles stands in for the orbits where the usual sheets failed, where ρλ differs over tenfold between directions, or where the tensors at 0 and 295 K lie very far apart. In PBEsol, VASP with BoltzTraP2 repeated 131 cells of up to 8 atoms within a median 2.5% for equal paths and 5% for equal times, though a tenth were over about 20% off, and the worst 73%. The finer settings moved the mean transverse magnetoresistance at 100 T nm by a median 0.3% of itself and up to 20%, where it's over 0.001%. HSE06's k-mesh is twice as coarse as the others', and neither it nor the phonons' meshes were tested.", "lab_check": "Our Hall coefficients missed their lab check, which was fixed beforehand for equal paths. In 15 nonmagnetic compounds at room temperature, two of them silicides and none an aluminide, the main method's differed from the measured ones by a median 59%, with one sign wrong, and 5 of 14 elements' signs were wrong too. For equal times the compounds' differed by 57%, with no sign wrong. With the phonons' own scattering they differed by 39%, with no sign wrong, in the 14 that gave a value. Most of the measurements are of films or were read off figures, and three doubtful ones were left out. Other studies of three of our worst misses, which we looked for only afterwards, differ from those used by up to tenfold and lie nearer to ours, so these figures may overstate our errors up to twofold.", "series": ["Crystals in Pnma with 4+4 Rh and 4 X in the primitive cell: Hall coefficients"], "doubts": ["Some of these results are doubtful; see the notes after them."], "with_the_phonons'_scattering": "Its phonons weren't calculated, so its stability is unchecked too.", "Hall_coefficient_at_295_K_for_assumed_scattering_1e-10_m3_C": {"r²SCAN": {"equal_mean_free_paths": {"field along a": 2.92, "field along b": 8.01, "field along c": 11.4, "mean": 7.43}, "equal_relaxation_times": {"field along a": 6.23, "field along b": 11.4, "field along c": 17.5, "mean": 11.7}}, "PBEsol": {"equal_mean_free_paths": {"field along a": 3.56, "field along b": 7.26, "field along c": 10.1, "mean": 6.97}, "equal_relaxation_times": {"field along a": 6.81, "field along b": 11.1, "field along c": 16.3, "mean": 11.4}}, "LAK": {"equal_mean_free_paths": {"field along a": 2.31, "field along b": 9.34, "field along c": 16.7, "mean": 9.46}, "equal_relaxation_times": {"field along a": 5.85, "field along b": 12.2, "field along c": 21.7, "mean": 13.3}}, "HSE06": {"equal_mean_free_paths": {"field along a": 2.3, "field along b": 11.9, "field along c": 12.4, "mean": 8.87}, "equal_relaxation_times": {"field along a": 6.67, "field along b": 13.7, "field along c": 18.9, "mean": 13.1}}, "r²SCAN with spin–orbit coupling": {"equal_mean_free_paths": {"field along a": 2.79, "field along b": 9.66, "field along c": 10.8, "mean": 7.73}, "equal_relaxation_times": {"field along a": 9.05, "field along b": 15.0, "field along c": 17.6, "mean": 13.9}}}, "its_mean_for_equal_paths": {"sign": "All 5 methods with a value have it positive, though they share that assumption.", "range_across_methods_1e-10_m3_C": 2.49, "as_percent_of_their_mean_size": 31.0}, "from_that_mean": {"r²SCAN": {"sign": "as of holes", "Hall_density_1e22_per_cm3": 0.84, "Hall_density_per_atom": 0.127, "Hall_mobility_for_each_nm_of_path_cm2_V_s": 3.16}, "PBEsol": {"sign": "as of holes", "Hall_density_1e22_per_cm3": 0.896, "Hall_density_per_atom": 0.136, "Hall_mobility_for_each_nm_of_path_cm2_V_s": 3.0}, "LAK": {"sign": "as of holes", "Hall_density_1e22_per_cm3": 0.66, "Hall_density_per_atom": 0.0998, "Hall_mobility_for_each_nm_of_path_cm2_V_s": 3.87}, "HSE06": {"sign": "as of holes", "Hall_density_1e22_per_cm3": 0.704, "Hall_density_per_atom": 0.106, "Hall_mobility_for_each_nm_of_path_cm2_V_s": 3.31}, "r²SCAN with spin–orbit coupling": {"sign": "as of holes", "Hall_density_1e22_per_cm3": 0.807, "Hall_density_per_atom": 0.122, "Hall_mobility_for_each_nm_of_path_cm2_V_s": 2.98}}, "by_band_in_r²SCAN_for_equal_paths": {"about": "The bands near the Fermi level, upwards in energy, but for those with next to no part. Two that a screw axis sticks together on a face of the zone count as one.", "bands": [{"percent_of_the_conductivity": 57.1, "part_of_the_mean_Hall_coefficient_1e-10_m3_C": 15.1}, {"percent_of_the_conductivity": 42.9, "part_of_the_mean_Hall_coefficient_1e-10_m3_C": -7.64}]}, "magnetoresistance": {"about": "The rise of the resistivity in a field, in % and to no finer than 0.001, for equal paths. It depends only on the field times the path. A mean is over fields and currents along x, y and z. These values have no lab check.", "transverse_mean": {"r²SCAN": {"100 T nm": 2.7, "1000 T nm": 83.0}, "PBEsol": {"100 T nm": 2.7, "1000 T nm": 83.0}, "LAK": {"100 T nm": 2.6, "1000 T nm": 84.0}, "HSE06": {"100 T nm": 3.1, "1000 T nm": 93.0}, "r²SCAN with spin–orbit coupling": {"100 T nm": 2.9, "1000 T nm": 89.0}}, "longitudinal_mean": {"r²SCAN": {"100 T nm": 0.99, "1000 T nm": 19.0}, "PBEsol": {"100 T nm": 0.98, "1000 T nm": 19.0}, "LAK": {"100 T nm": 0.97, "1000 T nm": 20.0}, "HSE06": {"100 T nm": 1.1, "1000 T nm": 19.0}, "r²SCAN with spin–orbit coupling": {"100 T nm": 0.85, "1000 T nm": 15.0}}, "in_r²SCAN_at_100_T_nm": {"field along x": {"current along x": 1.2, "current along y": 3.3, "current along z": 3.9}, "field along y": {"current along x": 2.1, "current along y": 0.95, "current along z": 2.6}, "field along z": {"current along x": 2.4, "current along y": 2.2, "current along z": 0.85}}}, "Fermi_surface": {"r²SCAN": {"rho_lambda_1e-16_ohm_m2": {"along a": 31.1, "along b": 25.1, "along c": 18.0, "mean": 23.5}, "mean_speed_1e5_m_s": 3.51, "ballistic_conductance_1e15_S_m2": {"(001)": 0.377, "(100)": 0.27, "(010)": 0.311, "(110)": 0.291, "(101)": 0.301, "(011)": 0.319, "(111)": 0.305}}, "PBEsol": {"rho_lambda_1e-16_ohm_m2": {"along a": 29.8, "along b": 24.8, "along c": 18.2, "mean": 23.3}, "mean_speed_1e5_m_s": 3.36, "ballistic_conductance_1e15_S_m2": {"(001)": 0.376, "(100)": 0.278, "(010)": 0.316, "(110)": 0.297, "(101)": 0.307, "(011)": 0.322, "(111)": 0.31}}, "LAK": {"rho_lambda_1e-16_ohm_m2": {"along a": 34.8, "along b": 26.0, "along c": 18.0, "mean": 24.5}, "mean_speed_1e5_m_s": 3.46, "ballistic_conductance_1e15_S_m2": {"(001)": 0.372, "(100)": 0.25, "(010)": 0.299, "(110)": 0.276, "(101)": 0.286, "(011)": 0.31, "(111)": 0.292}}, "HSE06": {"rho_lambda_1e-16_ohm_m2": {"along a": 35.1, "along b": 28.6, "along c": 20.6, "mean": 26.8}, "mean_speed_1e5_m_s": 4.21, "ballistic_conductance_1e15_S_m2": {"(001)": 0.331, "(100)": 0.238, "(010)": 0.271, "(110)": 0.257, "(101)": 0.262, "(011)": 0.28, "(111)": 0.269}}, "r²SCAN with spin–orbit coupling": {"rho_lambda_1e-16_ohm_m2": {"along a": 33.2, "along b": 26.6, "along c": 20.9, "mean": 26.0}, "mean_speed_1e5_m_s": 3.31, "ballistic_conductance_1e15_S_m2": {"(001)": 0.33, "(100)": 0.248, "(010)": 0.286, "(110)": 0.272, "(101)": 0.273, "(011)": 0.292, "(111)": 0.281}}}, "at_0_K": {"Hall_coefficient_1e-10_m3_C": {"r²SCAN": {"equal_mean_free_paths": {"field along a": 0.466, "field along b": 8.37, "field along c": 9.29, "mean": 6.04}, "equal_relaxation_times": {"field along a": 4.83, "field along b": 11.9, "field along c": 18.6, "mean": 11.8}}}, "largest_change_of_a_component_with_finer_meshes_and_sheets_in_r²SCAN": {"equal_mean_free_paths": {"1e-10_m3_C": 0.007, "percent_of_the_largest_component": 0.1}, "equal_relaxation_times": {"1e-10_m3_C": 0.008, "percent_of_the_largest_component": 0.0}}}, "copper_calculated_likewise": {"Hall_coefficient_at_295_K_1e-10_m3_C": {"with_the_phonons'_scattering": {"r²SCAN": -0.399, "PBEsol": -0.389, "RPBE": -0.477}, "equal_mean_free_paths": {"r²SCAN": -0.357, "PBEsol": -0.358, "LAK": -0.35, "HSE06": -0.375}, "equal_relaxation_times": {"r²SCAN": -0.452, "PBEsol": -0.453, "LAK": -0.444, "HSE06": -0.472}}, "transverse_magnetoresistance_at_100_T_nm_percent": {"r²SCAN": 0.027, "PBEsol": 0.027, "LAK": 0.027, "HSE06": 0.028}}, "structure_in_r²SCAN": {"conventional_cell": {"lengths_A": [5.3777, 4.1975, 8.0421], "angles_deg": [90.0, 90.0, 90.0]}, "primitive_vectors_A": [[5.3777, 0.0, 0.0], [0.0, 4.1975, 0.0], [0.0, 0.0, 8.0421]], "fractional_sites": [["Ta", 0.1759, 0.25, 0.108], ["Ta", 0.3241, 0.75, 0.608], ["Ta", 0.8241, 0.75, 0.892], ["Ta", 0.6759, 0.25, 0.392], ["Rh", 0.0597, 0.25, 0.7826], ["Rh", 0.4403, 0.75, 0.2826], ["Rh", 0.9403, 0.75, 0.2174], ["Rh", 0.5597, 0.25, 0.7174], ["Rh", 0.1594, 0.25, 0.4348], ["Rh", 0.3406, 0.75, 0.9348], ["Rh", 0.8406, 0.75, 0.5652], ["Rh", 0.6594, 0.25, 0.0652]]}, "notes_on_the_results": {"doubts": ["In HSE06 the program warned of a possible lower state, with a gap or unpaired spins, though true metals can get that warning too. None was searched for."]}, "run_times": ["r²SCAN relaxation of the crystal, with a search for lower electronic states, in our DFT code (12 atoms): 445 s on 32 vCPUs (Intel Xeon).", "r²SCAN Fermi sheets at 295 K, with their orbits in a magnetic field, in our DFT code (12 atoms): 259 s on 16 vCPUs (AMD EPYC).", "r²SCAN Fermi sheets at 0 K, with their orbits in a magnetic field, in our DFT code, 2 runs (12 atoms): 88 to 206 s each on 16 vCPUs (AMD EPYC, Intel Xeon).", "PBEsol Fermi sheets at 295 K, with their orbits in a magnetic field, in our DFT code (12 atoms): 324 s on 16 vCPUs (Intel Xeon).", "LAK Fermi sheets at 295 K, with their orbits in a magnetic field, in our DFT code (12 atoms): 593 s on 16 vCPUs (Intel Xeon).", "HSE06 Fermi sheets at 295 K, with their orbits in a magnetic field, in our DFT code (12 atoms): 261 s on 16 vCPUs (AMD EPYC 9R45).", "r²SCAN with spin–orbit coupling Fermi sheets at 295 K, with their orbits in a magnetic field, in our DFT code (12 atoms): 316 s on 16 vCPUs (AMD EPYC)."]}